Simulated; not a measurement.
{"formula": "Ti6InSb", "space_group": "Amm2", "property": "Bader charges", "method": {"name": "r²SCAN, with Bader's analysis of the density", "program": "our DFT code", "known_error": "In our tests on over 100 crystals, our DFT code's and VASP's mean charges of an element differed by 0.01 e in the median, and by about 0.3 e at most, in perchlorates, where our DFT code's match a calculation with all the electrons."}, "notes": ["Sites are numbered by element in the order of the structure's list, and are given only where an element's atoms differ by 0.05 e or more.", "A Bader charge is not an oxidation state: in a salt it's usually smaller, and in an alloy it also counts how the atoms share the space.", "Our own script averages the atoms' charges, and gives any maximum of the density on a bond between two like atoms of a non-metal or metalloid to those atoms.", "Electrons between the atoms, as in an electride, count as an atom's unless the density has a maximum there.", "The values leave out spin–orbit coupling.", "The remaining notes are on the crystal's structure and ground state.", "r²SCAN can give a metal moments that are too large, or that the real one lacks, and can choose the wrong order."], "caution": "The crystal's structure or ground state is in some doubt; see the notes after the results.", "values": {"mean_charges_e": {"Ti": 0.56, "In": -1.54, "Sb": -1.81}, "charges_of_unlike_sites_e": {"Ti1": 0.6, "Ti2": 0.6, "Ti3": 0.56, "Ti4": 0.51}, "mean_basin_volumes_Å3": {"Ti": 14.6, "In": 26.7, "Sb": 29.3}}, "structure": {"cell": {"a": 4.734, "b": 6.137, "c": 9.894}, "sites": [["Ti", "2a", 0, 0, 0], ["Ti", "2b", 0.5, 0, 0.2786], ["Ti", "4d", 0, 0.24, 0.7331], ["Ti", "4e", 0.5, 0.2577, 0.0492], ["In", "2a", 0, 0, 0.473], ["Sb", "2b", 0.5, 0, 0.8069]], "relaxed_in": "r²SCAN", "starting_structure": "a calculated one from the Alexandria database"}, "ground_state": {"method": "r²SCAN", "program": "our DFT code", "energy_above_hull_meV_per_atom": 4, "magnetic_order": "antiferromagnetic"}, "notes_on_the_results": {"notes": ["The remaining notes are on the crystal's structure and ground state.", "Against the structure on which the magnetic orders were first compared, the lowest one's relaxation strains the crystal by up to 1.9% and shifts atoms by up to 0.08 Å."]}, "run_times": {"this_property": ["Our DFT code, r²SCAN single point with Bader charges (16 atoms, 336 k-points, spin-polarised): 3.3 min on 16 vCPUs (AMD EPYC)."]}}